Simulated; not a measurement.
{"formula": "Y8PdAg2", "space_group": "C2/m", "property": "plasma frequency and Fermi velocity", "method": {"name": "r²SCAN", "program": "The DFT code and BoltzTraP2 26.3.1", "known_error": "In our tests on 28 metals, its plasma frequencies missed the measured ones by 13% in the median and were mostly too high, most of all in the magnets Fe and FeSn, at 1.7 and 2.6 times the measured."}, "notes": ["BoltzTraP2 interpolated the bands from 1403 irreducible k-points. The sums over the Fermi surface are at 300 K, without spin–orbit coupling. The plasma frequency is Drude's, unscreened. All electrons are taken to have one mean free path λ, which isn't calculated. Correlations that make electrons heavier are left out.", "These are the figures of the magnetic order that is given, and can change much with that order."], "caution": "The crystal's structure or ground state is in some doubt; see the notes after the results.", "structure": {"cell": {"a": 17.704, "b": 5.237, "c": 6.856, "beta": 107}, "sites": [["Y", "4i", 0.0898, 0, 0.44], ["Y", "4i", 0.1632, 0, 0.9736], ["Y", "4i", 0.2992, 0, 0.6815], ["Y", "4i", 0.4704, 0, 0.2136], ["Pd", "2a", 0, 0, 0], ["Ag", "4i", 0.3159, 0, 0.2769]], "relaxed_in": "r²SCAN", "starting_structure": "a calculated one from the Alexandria database"}, "values": {"plasma_frequency_eV": 1.83, "rms_fermi_velocity_1e5_m_per_s": 2.06, "resistivity_times_mean_free_path_1e-16_ohm_m2": 32.3, "lowest_plasma_frequency_eV": 1.67, "highest_plasma_frequency_eV": 2.09, "resistivity_times_mean_free_path_along_best_axis_1e-16_ohm_m2": 26.9, "resistivity_times_mean_free_path_along_worst_axis_1e-16_ohm_m2": 38.0, "spin_polarisation_of_current_percent": 20}, "ground_state": {"method": "r²SCAN", "program": "dft", "energy_above_hull_meV_per_atom": 51, "magnetic_order": "ferromagnetic"}, "notes_on_the_results": {"notes": ["The plasma frequency is 2.09 eV at 12° from a, 1.71 along b and 1.67 at 12° from the normal to the ab plane, with a root mean square of 1.83.", "The resistivity times λ is 26.9 × 10⁻¹⁶ Ω m² at 6° from a, 34.0 along b and 38.0 at 6° from the normal to the ab plane, with a harmonic mean of 32.3.", "The mean plasma frequency is 1.42 eV for the majority spin and 1.15 eV for the minority spin, which add in squares. In these sums the two spins have 0.42 and 0.41 states per eV and atom, with root-mean-square velocities of 2.25 and 1.84 × 10⁵ m/s. With one relaxation time, the current's spin polarisation is 20%, in favour of the majority spin.", "The remaining notes are on the crystal's structure and ground state.", "DFT often gives a metal weak moments that the real one lacks, so this one's may not be real."]}, "run_times": {"this_property": ["r²SCAN single point with band energies, 8 runs (11 atoms, 320 k-points, spin-polarised): from 61 s (bands at 69 k-points) to 1.7 min (bands at 701 k-points) on 16 vCPUs (AMD EPYC), summing to 12 min.", "BoltzTraP2, band interpolation and Boltzmann transport, 4 runs (11 atoms): from 3 s (16 bands, 69 irreducible k-points) to 15 s (17 bands, 1,403 irreducible k-points) on 4 vCPUs (AMD EPYC), summing to 32 s.", "Together these used 3.2 vCPU-hours."]}}